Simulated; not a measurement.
{"formula": "Hf5TaRh4", "space_group": "P4/mmm", "property": "plasma frequency and Fermi velocity", "method": {"name": "r²SCAN", "program": "The DFT code and BoltzTraP2 26.3.1", "known_error": "In our tests on 28 metals, its plasma frequencies missed the measured ones by 13% in the median and were mostly too high, most of all in the magnets Fe and FeSn, at 1.7 and 2.6 times the measured."}, "notes": ["BoltzTraP2 interpolated the bands from 768 irreducible k-points. The sums over the Fermi surface are at 300 K, without spin–orbit coupling. The plasma frequency is Drude's, unscreened. All electrons are taken to have one mean free path λ, which isn't calculated. Correlations that make electrons heavier are left out."], "structure": {"cell": {"a": 3.295, "c": 16.325}, "sites": [["Hf", "1a", 0, 0, 0], ["Hf", "2g", 0, 0, 0.1942], ["Hf", "2g", 0, 0, 0.3901], ["Ta", "1d", 0.5, 0.5, 0.5], ["Rh", "2h", 0.5, 0.5, 0.0962], ["Rh", "2h", 0.5, 0.5, 0.2866]], "relaxed_in": "r²SCAN", "starting_structure": "a calculated one from the Alexandria database"}, "values": {"plasma_frequency_eV": 4.67, "rms_fermi_velocity_1e5_m_per_s": 4.74, "resistivity_times_mean_free_path_1e-16_ohm_m2": 11.3, "lowest_plasma_frequency_eV": 2.09, "highest_plasma_frequency_eV": 5.53, "resistivity_times_mean_free_path_along_best_axis_1e-16_ohm_m2": 8.18, "resistivity_times_mean_free_path_along_worst_axis_1e-16_ohm_m2": 45.8}, "ground_state": {"method": "r²SCAN", "program": "dft", "energy_above_hull_meV_per_atom": 46, "magnetic_order": "none"}, "notes_on_the_results": {"notes": ["The plasma frequency is 5.53 eV in the ab plane and 2.09 along c, with a root mean square of 4.67. On their own k-mesh, these sums have 0.66 states per eV and atom at the Fermi level.", "The resistivity times λ is 8.18 × 10⁻¹⁶ Ω m² in the ab plane and 45.8 along c, with a harmonic mean of 11.3."]}, "run_times": {"this_property": ["r²SCAN single point with band energies (10 atoms, 288 k-points, bands at 56 k-points): 44 s on 4 vCPUs (Intel Xeon).", "r²SCAN single point with band energies, 6 runs (10 atoms, 288 k-points): from 11 s (bands at 128 k-points) to 29 s (bands at 768 k-points) on 16 vCPUs (AMD EPYC), summing to 1.8 min.", "BoltzTraP2, band interpolation and Boltzmann transport, 4 runs (10 atoms): from 5 s (9 bands, 56 irreducible k-points) to 10 s (10 bands, 768 irreducible k-points) on 4 vCPUs (AMD EPYC), summing to 26 s.", "Together these used 34 vCPU-minutes."]}}